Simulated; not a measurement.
{"formula": "MgCoFeO4", "space_group": "P4_122", "property": "relaxed structure and formation energy", "method": {"name": "r²SCAN+U (U = 2.3 eV on Co and 2.5 eV on Fe)", "program": "dft", "known_error": "On oxides and halides with a U in our tests, it missed measured formation enthalpies by 0.03 eV per atom and volumes by 1% on average. Its competing phases and elements may have used any of our builds. Put on one zero, their energies agreed within 0.13 meV per atom in nine of ten, but about one magnetic run in fifty ended in another state."}, "notes": ["A learned potential took the relaxation's first steps, and DFT finished it. No distortion of lower symmetry was looked for, except any that an order of spins or orbitals brings, so the crystal may be unstable against one.", "The hull is built from a list of measured and predicted phases of these elements, in the same method. Most of those were relaxed by a learned potential and then loosely by DFT, which in a few left the potential's cell as it was.", "The energies of the metals with a U, and of O₂, F₂ and Cl₂, each have a shift that is fitted to measured formation enthalpies.", "A label such as O1 counts that element's sites, in the structure's order.", "The formation energy is relative to hcp Mg, Co's fitted energy, Fe's fitted energy and O₂'s fitted energy.", "Its gap is called direct or indirect in the zone of the magnetic cell, which is twice as large as the crystal's primitive cell and folds its bands.", "In our tests on oxides, the gap in r²SCAN with a U missed measured ones by 0.5 eV on average, and was about as often too wide as too narrow.", "r²SCAN+U can choose the wrong magnetic order, or give one to a crystal that really has none."], "structure": {"cell": {"a": 5.863, "c": 8.256}, "sites": [["Mg", "4c", 0.2473, 0.2473, 0.375], ["Co", "4a", 0, 0.2434, 0], ["Fe", "4b", 0.5, 0.2425, 0], ["O", "8d", 0.0192, 0.2391, 0.7672], ["O", "8d", 0.24, 0.4721, 0.9948]], "relaxed_in": "r²SCAN+U (U = 2.3 eV on Co and 2.5 eV on Fe)", "before_relaxation": {"source": "a calculated one from the Open Quantum Materials Database", "space_group": "P4_122", "cell": {"a": 5.837, "c": 8.228}, "sites": [["Mg", "4c", 0.2463, 0.2463, 0.375], ["Co", "4a", 0, 0.2451, 0], ["Fe", "4b", 0.5, 0.2442, 0], ["O", "8d", 0.0195, 0.2401, 0.7665], ["O", "8d", 0.2413, 0.4742, 0.9952]]}}, "values": {"formation_energy_eV_per_atom": -1.912, "energy_above_hull_meV_per_atom": 34, "band_gap_eV": 2.41, "gap_is_direct": false, "least_direct_gap_eV": 2.44, "density_g_per_cm3": 4.75, "volume_Å3_per_atom": 10.14, "magnetic_order": "antiferromagnetic", "kind_of_order_is_decided_in_this_method": true, "net_moment_μB_per_formula_unit": 0.0, "dimensions_of_bonding": 3, "is_polar": false, "nearest_neighbours_Å": {"Co–O": 1.93, "Mg–O": 1.96, "Fe–O": 2.02}, "neighbours": {"Mg": "4 O (2 at 1.96 and 2 at 1.97 Å) [MgO₄ tetrahedron]", "Co": "6 O (4 at 1.93 and 2 at 1.94 Å) [CoO₆ octahedron, angles 83 to 96°]", "Fe": "6 O (2 at 2.02 and 4 at 2.03 Å) [FeO₆ octahedron, angles 82 to 99°]", "O1": "2 Co at 1.93 Å, 1 Mg at 1.96 Å and 1 Fe at 2.02 Å", "O2": "1 Co at 1.94 Å, 1 Mg at 1.97 Å and 2 Fe at 2.03 Å"}, "shortest_distances_of_other_pairs_Å": {"Co–Co": 2.89, "Co–Fe": 2.92, "Fe–Fe": 2.97, "Mg–Co": 3.38, "Mg–Fe": 3.39, "Mg–Mg": 3.56}, "lowest_mixture_of_other_formulas": [{"formula": "MgCo2O4", "space_group": "Fd-3m", "share_of_atoms": 0.5, "formation_energy_eV_per_atom": -1.78, "structure_is_from": "the Materials Project"}, {"formula": "MgFe2O4", "space_group": "P4_122", "share_of_atoms": 0.5, "formation_energy_eV_per_atom": -2.111, "structure_is_from": "the Materials Project"}], "energy_above_that_mixture_meV_per_atom": 34}, "notes_on_the_results": {"notes": ["Through its 4 O, Mg shares corners with 6 Co and 6 Fe. Through its 6 O, Co shares edges with 2 Co and 4 Fe, and corners with 6 Mg. Through its 6 O, Fe shares edges with 4 Co and 2 Fe, and corners with 6 Mg.", "Another structure of this formula, one from the Materials Project in space group P2/m, lies 38 meV per atom above the crystal.", "Occupations of the d shells' natural orbitals, out of 1 for each spin, with U = 2.3 eV on Co and 2.5 eV on Fe: Co, 1.00, 0.99 × 2, 0.32 × 2 in both spins; Fe, majority 1.00 × 3, 0.99 × 2 and minority 0.28, 0.27, 0.08 × 2, 0.07."]}, "run_times": {"relaxation_and_ground_state": ["The learned potential PET-OMat, first guess at the structure, which DFT may not use (28 atoms): 9 s on 4 vCPUs (AMD EPYC).", "r²SCAN+U single point, 10 runs (28 atoms): from 18 s (32 k-points, light settings) to 64 s (32 k-points, spin-polarised) on 4 vCPUs (AMD EPYC), summing to 6.3 min.", "r²SCAN+U single point, 100 runs (spin-polarised): from 14 s (28 atoms, 32 k-points, light settings) to 2.4 min (56 atoms, 96 k-points) on 16 vCPUs, summing to 50 min.", "r²SCAN+U search for the lowest filling of the orbitals, 5 runs (spin-polarised, light settings): from 3.0 min to 11 min (both of those: 28 atoms, 8 k-points) on 4 vCPUs, summing to 38 min.", "r²SCAN+U relaxation, 11 runs: from 12 s (28 atoms, 72 k-points, 2 steps) to 1.8 min (56 atoms, 3×3×3 k-mesh, spin-polarised, 7 steps) on 16 vCPUs (AMD EPYC), summing to 8.3 min.", "r²SCAN+U single point, 2 runs (28 atoms, light settings): 23 s (36 k-points) and 28 s (64 k-points) on 4 vCPUs.", "r²SCAN+U relaxation, 4 runs (spin-polarised): from 44 s (28 atoms, 36 k-points, 6 steps) to 14 min (56 atoms, 96 k-points, 8 steps) on 16 vCPUs (Intel Xeon), summing to 19 min.", "r²SCAN+U relaxation (28 atoms, 36 k-points, spin-polarised, 7 steps): 4.9 min on 4 vCPUs (Intel Xeon).", "r²SCAN+U single point, 19 runs (spin-polarised): from 13 s (28 atoms, 36 k-points, light settings) to 4.3 min (56 atoms, 96 k-points) on 16 vCPUs (Intel Xeon), summing to 21 min.", "r²SCAN+U single point, 2 runs (28 atoms, 36 k-points, spin-polarised): 32 to 97 s each on 4 vCPUs (Intel Xeon).", "r²SCAN+U single point with band energies, 3 runs (56 atoms, 96 k-points, spin-polarised): from 2.7 min (bands at 27 k-points) to 8.0 min (bands at 53 k-points) on 16 vCPUs (Intel Xeon), summing to 15 min.", "Together these used 34 vCPU-hours."]}}